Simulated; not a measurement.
{"film": "amorphous In–Hf–Zn oxide (In:Hf:Zn = 3:1:2)", "defect": "one added H", "series": "Added H atoms in amorphous In–Hf–Zn oxide (In:Hf:Zn = 3:1:2), from site to site", "method": "Plane-wave PAW DFT in our DFT code, at the one k-point (¼, ¼, ¼) and at the film's own fixed lattice. r²SCAN found the structures, with the middle of a smooth cutoff at 330 eV in the searches and then at 540 eV. HSE06, DD-PBE0 and HISS are single points at those structures, at 510 eV. DD-PBE0 has 1/ε∞ = 0.251 of exact exchange, by the film's calculated ε∞, and HISS is a double range-separated hybrid. An even number of electrons was relaxed without spin, and then tested for a lower magnetic state in r²SCAN, but in the hybrids only at saddles with a narrow gap. \"HSE06, relaxed\" is no single point, but has each structure converged again in HSE06. At each charge DFT relaxed starting structures about the site, and for a full shell that stayed there a learned potential proposed more. The lowest form at the site was taken, which needn't be the lowest in the cell. Where hops were searched, it then settled, step by step, into any lower minimum that it reaches with its electrons kept, either over less than 0.2 eV or, if that minimum is no hop away, by a way no higher than its lowest hop. Values are for the settled form unless they say otherwise. H was searched throughout one sphere, of radius 3.5 Å about an O, so its forms lie at different places. At +1 it's a hydroxyl. At −1 it was searched as H⁻ on metal, and separately as a hydroxyl beside two electrons that metals trap within 4.2 Å of the H, and a level takes the lower of those in each method unless it says otherwise. That second search mostly began by drawing two metals together as the O between them made way, or by making room for a lone pair on any Sn, Sb or Ge. It had no learned potential, hops or settling, so how fast its form arises is unknown, and charge 0 wasn't started from it. A formation energy has the Fermi level at the conduction edge, counts O from ½O₂ and H from ½H₂ at rest, and has Kumagai and Oba's correction for a charge's images. A level (q/q′) is the Fermi level at which those charges tie. Levels are counted from the same method's conduction edge in the perfect cell, with its atoms at rest, so a negative one is in the gap and a positive one in the band. That edge is at Γ, from a 2×2×2 mesh. Electrons that spread over more than a quarter of the atoms are the band's, and give no value. Atoms' shares and charges, lengths and harmonic wavenumbers are r²SCAN's. A free energy adds the ideal gas and three modes for each atom that comes or goes, and no other change in the film's vibrations or edges. To see whether the glass itself had relaxed, each full shell's form was undone, with any missing O put back in the best of up to 25 holes. A form one hop away wasn't, and may include such a gain. It's the end of one of the lowest few hops, and others may end lower. A metal counts as bonded to O and to H within 2.65 and 2.45 Å for In, 2.75 and 2.45 Å for Hf and 2.5 and 2.25 Å for Zn. A bond to O is broken or made if it passes that by 0.15 Å on both sides. Coordinates are in Å from the O, the vacant site, the H or the middle of two H.", "film's_making": "The film is modelled by 6 cubic and periodic cells of 145 atoms, with no surface and no hydrogen of their own. They're fully oxidised (In at +3, Hf at +4, Zn at +2), so no cation dopes them, and they have no carriers. A learned potential cooled each from a melt, at 30 K/ps from 1,900 to 700 K, at no pressure. Its cations began mixed at random, and cells so small can't show whether they would separate. 1 more of this film's cells was dropped for beginning to crystallise. r²SCAN relaxed the cells to zero pressure, though a cube keeps a shear stress, mostly of 1 to 2 GPa, and aged them: it put a vacancy (neutral, and +2) or a proton at each O, or a hydride beside each metal atom, relaxed, undid that and relaxed again, and kept forms that were over 0.04 eV lower with no O–O or metal–metal bond. A wider search can still find lower ones. A sputtered or ALD film isn't made so, and its structure may differ.", "known_errors": "A random sample of defects was repeated, across some tens of amorphous oxides of In or Sn with various other cations. At the same structures, 34 r²SCAN levels differed in VASP by 0.03 eV, and 70 formation energies by 0.05 (root mean squares; 2 and 4% of the gap). From each method's conduction edge, 136 levels lay on average 0.53 eV higher in r²SCAN than in the RPA with G₀W₀'s edge, and 0.38 higher in HSE06 (20 and 14% of G₀W₀'s gap). DD-PBE0's and HISS's differed from the RPA's by 2 and 4% of it (root mean squares), though their gaps are 19 and 23% wider. None of those was a one-electron level, or that of a hydroxyl's own search. At 16 sites in ten oxides with other cations than In, Ga and Zn, about 50% more starts were added to r²SCAN's search for a hydroxyl at −1. Fourteen kept their energy within 0.05 eV. One came out 0.09 eV higher, and one 0.74 lower, which lowers its level by about a third of r²SCAN's gap. The following tests are of the same methods in amorphous In–Ga–Zn oxides. At 34 sites r²SCAN's search was repeated with twice the effort and another seed. Of their 60 forms, 49 kept their energy within 0.05 eV. Seven came out lower, by up to 0.4 eV (about 30% of r²SCAN's gap), and four higher, by up to 0.75. Forms in five compositions were relaxed again in cells eight times as large, in r²SCAN at the lower cutoff and with no new search. Some bare vacancies then gave their electrons to the band, and fell by 0.4 to 1.5 eV (30% of r²SCAN's gap or more), so the small cell can hold forms that a film wouldn't. They were all three neutral ones whose filled level lay within 0.3 eV of the conduction edge, three of 13 from there to 0.7, and seven of nine at +1 within 0.6, but none of 13 deeper forms. With electrons kept at the defect, 39 levels moved by 0.05 eV (root mean square; 4% of that gap), and 81 formation energies by 0.06, but 20 others, in which more than five atoms move over 0.5 Å, by 0.18 (15%). Those tests were made before the hydroxyl was searched at −1. With about twice the starts its energy stayed within 0.05 eV at 17 of 24 sites, fell at six, by up to 0.3 eV (about 25% of r²SCAN's gap), and rose at one, by 0.4. A site then also starts from the whole cell's other minima, which lowered about one in eight, by a median of 0.3 eV and up to 1.2. Others may be missed by as much. In cells eight times as large, 20 forms with two electrons trapped beside one H were relaxed again too. Five of the nine whose filled level lay over r²SCAN's conduction edge or within 0.3 eV of it gave them to the band, but none of 11 deeper ones. With their electrons kept, their levels moved by 0.05 eV (root mean square; 3% of r²SCAN's gap). With the hydroxyl, 13 r²SCAN levels differed in VASP by 0.02 eV (2% of the gap), and 11 lay on average 0.57 eV over the RPA's, HSE06's 0.36 over, DD-PBE0's 0.04 under and HISS's 0.06 over (19, 12, 1 and 2% of G₀W₀'s gap). The correction for images puts its whole charge at the H, which by a model of two point charges lowers its level by about 0.02 eV.", "lab_check": "Nothing that this method gives for defects in this film has been checked against measurements. Against six measured amorphous oxides with Sn or Mg, HSE06's gaps were on average 31% too narrow, and HISS's and DD-PBE0's 12 and 15% off (root mean squares). What follows is of the same method in oxides of In, Ga and Zn alone. We found no measured thermodynamic level or formation energy of this defect in an amorphous film, so those and their trends with composition are unchecked. r²SCAN and HSE06 make H a shallow donor in crystalline ZnO, In₂O₃ and β-Ga₂O₃, as H or muonium is observed to be, while DD-PBE0 and HISS put its (+1/−1) level 0.3 eV under β-Ga₂O₃'s conduction edge. In dense amorphous InGaZnO₄ each method makes the lowest H⁺ stabler than the lowest H⁻ up to the conduction edge, in all eight cells, and in HSE06 no neutral atom was stable at any of 58 sites, as measured carriers and muons imply. A hydroxyl beside two trapped electrons, which was searched after that check, is stabler than the cell's lowest H⁺ at the edge in one of them in DD-PBE0 and HISS, and in none in r²SCAN or HSE06. With no bar set, H⁻'s filled level there (at the 50 or so sites where it stood out from the valence band) was on average 27% shallower in HSE06 than a measured state that grows with H but may be OH's, and 3 to 6% deeper in HISS and DD-PBE0. Five of hydrogen's harmonic wavenumbers in crystalline ZnO and In₂O₃ were 5.3% from measured ones in r²SCAN (root mean square, with the stretches' anharmonicity taken out), which just misses our bar of 5%. HSE06's gap of amorphous InGaZnO₄ is 21% under measured ones, and DD-PBE0's and HISS's are 8 to 9% over.", "cell": {"atoms": "In30 Hf10 Zn20 O85", "side_Å": 12.29, "film's_density_g/cm³": 7.16}, "site": "cell 3, site 84, an O that was chosen at random, apart from its cell's others", "cell's_gap_eV": {"r²SCAN": 1.62, "HSE06": 2.64, "DD-PBE0": 3.35, "HISS": 3.54, "HSE06, relaxed": 2.7}, "calculated_static_permittivity_in_the_correction": 17.2, "charges": [{"charge": "+1", "starting_structures": "57, of which 17 went to another place or bonding", "hydrogen_is": "a hydroxyl", "hydrogen": [{"nearest_O_Å": 1.009, "next_O_Å": 1.54, "between_those_O_Å": 2.54, "nearest_O's_metals": "Hf at 2.10 Å (6 O), In at 2.32 Å (6 O), In at 2.38 Å (6 O)", "Bader_charge_e": 0.61}], "from_the_chosen_site_Å": 3.44, "film's_change": {"furthest_move": "Zn by 0.61 Å", "move_over_0.5_Å": "1 Zn", "bonds_broken": "2 In–O", "bonds_made": "1 Zn–O"}, "atoms_within_3.5_Å_xyz": "H 0.00 0.00 0.00; O -0.82 -0.18 -0.56; O 1.27 0.19 0.84; In 1.93 -1.11 -0.78; Zn 0.96 2.07 0.71; Hf -2.36 0.25 0.80; O -0.15 2.50 -0.91; In -1.32 1.38 -2.28; O -1.69 1.88 1.70; O 0.70 -1.57 -2.52; In -1.48 -1.93 -1.92; O 2.47 0.74 -1.92; In 1.58 -0.63 2.73; O -2.72 -1.82 -0.05; O 1.72 -2.80 0.47", "H's_wavenumbers_cm⁻¹": [2778, 1260, 897], "formation_energy_eV": {"r²SCAN": -0.3, "HSE06": -0.2, "DD-PBE0": 0.12, "HISS": 0.14, "HSE06, relaxed": -0.17}, "of_which_the_images'_correction_in_r²SCAN_eV": 0.1, "a_lower_form_one_hop_away": {"hop": "the proton moves to another O", "barrier_in_r²SCAN_eV": 0.54, "formation_energy_eV": {"r²SCAN": -0.68, "HSE06": -0.54, "DD-PBE0": -0.23, "HISS": -0.18, "HSE06, relaxed": -0.51}}, "to_add_for_a_free_energy_eV": {"for its H, against 0.05 bar of H₂": {"100 °C": 0.42}}}, {"charge": "0", "searched_without": "any start from the hydroxyl beside trapped electrons, which with one electron may be a form too, and the lowest", "starting_structures": "2, of which 1 trapped their charge elsewhere in the film and 1 gave electrons to the conduction band", "no_form": "r²SCAN found none here, and the hybrids weren't tried."}, {"charge": "−1", "searched_as": "H⁻ on metal", "starting_structures": "45, of which 5 went to another place or bonding and 5 gave electrons to the conduction band", "hydrogen_is": "H on metal", "hydrogen": [{"nearest_O_Å": 2.48, "its_metals": "In at 1.87 Å (5 O), In at 1.88 Å (4 O)", "Bader_charge_e": -0.43}], "from_the_chosen_site_Å": 3.07, "film's_change": {"furthest_move": "O by 1.69 Å", "move_over_0.5_Å": "11 O and 4 Zn", "bonds_broken": "3 In–O, 1 Hf–O and 3 Zn–O", "bonds_made": "5 In–O, 1 Hf–O and 5 Zn–O"}, "atoms_within_3.5_Å_xyz": "H 0.00 0.00 0.00; In -1.87 -0.05 -0.04; In 1.37 0.99 0.83; O -1.15 -2.05 0.80; O 0.35 2.51 -0.27; O 1.23 -0.50 2.31; O -1.79 1.16 -1.74; O 1.12 0.07 -2.53; In 0.97 -2.43 1.50; In 0.28 1.97 -2.34; Zn 1.56 -1.81 -1.95; O -0.60 1.53 2.80; O 1.22 -3.03 -0.52; O 3.16 1.23 -0.25", "H's_wavenumbers_cm⁻¹": [1558, 837, 679], "highest_filled_Kohn–Sham_level_with_over_8%_on_H,_where_near_or_over_the_valence_edge_eV": {"HISS": -3.48}, "formation_energy_eV": {"r²SCAN": 0.32, "HSE06": 0.04, "DD-PBE0": -0.29, "HISS": -0.46, "HSE06, relaxed": 0.02}, "of_which_the_images'_correction_in_r²SCAN_eV": -0.01, "a_lower_form_one_hop_away": {"hop": "from H on metal to a hydroxyl", "barrier_in_r²SCAN_eV": 0.82, "formation_energy_eV": {"r²SCAN": 0.18, "HSE06": -0.22, "DD-PBE0": -0.54, "HISS": -0.63, "HSE06, relaxed": -0.25}}}, {"charge": "−1", "searched_as": "a hydroxyl beside two trapped electrons", "starting_structures": "100, of which 35 gave electrons to the conduction band, 21 went to another place or bonding and 4 trapped their charge elsewhere in the film", "hydrogen_is": "a hydroxyl", "hydrogen": [{"nearest_O_Å": 0.999, "next_O_Å": 1.65, "between_those_O_Å": 2.63, "nearest_O's_metals": "Hf at 2.14 Å (6 O), In at 2.17 Å (6 O), In at 2.43 Å (4 O)", "Bader_charge_e": 0.6}], "trapped_electrons": {"of_the_highest_filled_level": "In with 4 O has 22% (and gains 0.66 e), In with 4 O has 16% (and gains 0.47 e)", "closest_of_those_metals": "In–In at 3.01 Å, against 3.49 in the perfect film"}, "from_the_chosen_site_Å": 3.42, "film's_change": {"furthest_move": "O by 1.67 Å", "move_over_0.5_Å": "10 O, 2 Zn and 2 In", "bonds_broken": "4 In–O, 1 Hf–O and 2 Zn–O", "bonds_made": "5 In–O, 1 Hf–O and 5 Zn–O"}, "atoms_within_3.5_Å_xyz": "H 0.00 0.00 0.00; O -0.85 0.08 -0.52; O 1.22 0.14 1.10; Zn 0.84 2.00 0.80; In 2.25 -1.01 -0.33; Hf -2.21 0.50 1.08; O 1.03 -1.35 -2.02; In -1.25 -1.76 -1.60; O -0.93 1.94 1.76; O -0.03 2.75 -0.89; O -2.50 -1.59 0.46; In -1.01 1.57 -2.44; O 2.62 0.97 -1.38; O 1.91 -2.70 0.86", "H's_wavenumbers_cm⁻¹": [3025, 1097, 876], "trapped_electrons'_Kohn–Sham_level_eV": {"r²SCAN": -0.75, "HSE06": -1.31, "DD-PBE0": -1.98, "HISS": -1.79, "HSE06, relaxed": -1.41}, "formation_energy_eV": {"r²SCAN": 0.31, "HSE06": -0.05, "DD-PBE0": -0.36, "HISS": -0.38, "HSE06, relaxed": -0.07}, "of_which_the_images'_correction_in_r²SCAN_eV": -0.02, "relaxed_at_+1,_in_r²SCAN_at_the_lower_cutoff": {"over_the_form_given_at_+1_eV": 0.67, "film's_furthest_atom_from_its_first_place_Å": 1.38}}], "level_(+1/−1)_from_the_conduction_edge_eV": {"r²SCAN": 0.31, "HSE06": 0.08, "DD-PBE0": -0.24, "HISS": -0.3, "HSE06, relaxed": 0.05}, "that_level_with_each_form_at_−1_eV": {"searched as H⁻ on metal": {"r²SCAN": 0.31, "HSE06": 0.12, "DD-PBE0": -0.2, "HISS": -0.3, "HSE06, relaxed": 0.1}, "searched as a hydroxyl beside two trapped electrons": {"r²SCAN": 0.31, "HSE06": 0.08, "DD-PBE0": -0.24, "HISS": -0.26, "HSE06, relaxed": 0.05}}, "that_level_with_the_lower_forms_one_hop_away_eV": {"r²SCAN": 0.43, "HSE06": 0.16, "DD-PBE0": -0.16, "HISS": -0.23, "HSE06, relaxed": 0.13}, "stable_charge_at_the_conduction_edge,_before_any_hop": {"r²SCAN": "+1", "HSE06": "+1", "DD-PBE0": "−1", "HISS": "−1", "HSE06, relaxed": "+1"}, "those_methods_agree_on_it": false, "notes": ["In the first form at −1, the film doesn't go back once the defect is undone, but in r²SCAN stays 0.29 eV over where it began.", "In the second form at −1, a start whose charge was trapped further off, and so doesn't count as this defect's, lay 0.3 eV lower in the search.", "In the second form at −1, the film doesn't go back once the defect is undone, but in r²SCAN stays 0.29 eV over where it began."], "note_on_the_runs": "A run of rough relaxations has up to four, with the time of all and the steps of the longest.", "run_times": ["rough r²SCAN relaxations of a search, in our DFT code, 60 runs (145 to 146 atoms): 92 to 2,832 s each on 4 vCPUs (AMD EPYC, Intel Xeon).", "relaxations with a learned potential, and not DFT, 2 runs (146 atoms): 7 to 11 s each on one shared H100.", "r²SCAN relaxation and single point, in our DFT code, 7 runs (145 to 146 atoms): 246 to 758 s each on 8 vCPUs (AMD EPYC, Intel Xeon).", "single points in HSE06, DD-PBE0, HISS, with the search for lower states, in our DFT code, 4 runs (145 to 146 atoms): 46 to 64 s each on one H100.", "HSE06 relaxation and single point, in our DFT code, 4 runs (145 to 146 atoms): 23 to 35 s each on one H100.", "r²SCAN force constants by finite differences, in our DFT code, 3 runs (146 atoms): 207 to 660 s each on 8 vCPUs (AMD EPYC, Intel Xeon).", "the molecule H₂ in each method, in our DFT code (2 atoms): 128 s on 8 vCPUs (AMD EPYC).", "single points in r²SCAN, HSE06, DD-PBE0, HISS, with the search for lower states, in our DFT code (145 atoms): 148 s on one H100.", "single points in HSE06, with the search for lower states, in our DFT code (145 atoms): 39 s on one H100."]}